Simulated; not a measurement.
{"formula": "Na3GaF6", "space_group": "P2_1/c", "property": "Seebeck coefficient against doping and temperature", "of": {"carriers": "electrons"}, "method": {"name": "Boltzmann equation at a constant relaxation time, on r²SCAN's bands with spin–orbit coupling", "program": "The DFT code and BoltzTraP2 26.3.1", "known_error": "In our only tests with gaps over 1 eV in r²SCAN, on three oxides and TiCoSb, whose gaps reach 2.2 eV, it fell short of all 14 measured coefficients, typically by a third."}, "notes": ["BoltzTraP2 interpolated the bands from 113 k-points that symmetry leaves distinct, and misses further points near the edges by about 2 meV.", "Each mass is that of one parabolic band with as many electrons and the same conductivity or Seebeck coefficient.", "The values without an axis are for grains of all orientations side by side. In so low a symmetry the axes are the conductivity's principal ones, which are found anew at each doping and temperature.", "While one sign of carrier conducts, the coefficient depends on how the relaxation time changes with energy, and not on its length. The second set of values has scattering in proportion to the density of states, which in doped crystals missed measurements by more, nearly always falling short, and sometimes had the wrong sign.", "The highest power factor is sought among the dopings of 10¹⁷ to 10²¹ per cm³ that give the coefficient the carriers' own sign, and leave the Fermi level within 0.5 eV of the gap.", "Doping only moves the Fermi level in the static crystal's bands, which is crude at 10²¹ per cm³. Phonon drag and polarons are left out, and whether the crystal can be so doped or so heated isn't calculated.", "The remaining notes are on the crystal's structure and ground state.", "The gap of a halide in r²SCAN is typically 25 to 35% too narrow, by our tests."], "caution": "Some of these results are doubtful; see the notes after them.", "structure": {"cell": {"a": 5.418, "b": 5.68, "c": 9.478, "beta": 124.32}, "sites": [["Na", "2a", 0, 0, 0], ["Na", "4e", 0.2255, 0.0613, 0.7449], ["Ga", "2d", 0.5, 0, 0.5], ["F", "4e", 0.1636, 0.1774, 0.4479], ["F", "4e", 0.2608, 0.7232, 0.4281], ["F", "4e", 0.3928, 0.0547, 0.2745]], "relaxed_in": "r²SCAN", "starting_structure": "a calculated one from the Open Quantum Materials Database"}, "values": {"net_doping_per_cm3": [1e+18, 1e+19, 1e+20, 1e+21], "seebeck_coefficient_microvolt_per_K": {"300 K": [-422, -230, -77, null], "600 K": [-511, -315, -137, null], "900 K": [-564, -367, -181, null]}, "seebeck_coefficient_with_scattering_by_density_of_states_microvolt_per_K": {"300 K": [-373, -186, -52, null], "600 K": [-464, -270, -101, null], "900 K": [-516, -320, -139, null]}, "seebeck_coefficient_by_axis_microvolt_per_K": {"best conducting": {"300 K": [-422, -230, -77, null], "600 K": [-511, -315, -137, null], "900 K": [-565, -368, -182, null]}, "second": {"300 K": [-422, -230, -77, null], "600 K": [-511, -315, -136, null], "900 K": [-565, -368, -181, null]}, "third": {"300 K": [-422, -229, -77, null], "600 K": [-512, -315, -137, null], "900 K": [-563, -366, -179, null]}}, "conductivity_over_relaxation_time_1e18_per_ohm_m_s": {"300 K": [0.049, 0.49, 4.8, null], "600 K": [0.048, 0.48, 4.7, null], "900 K": [0.047, 0.47, 4.6, null]}, "conductivity_over_relaxation_time_by_axis_1e18_per_ohm_m_s": {"best conducting": {"300 K": [0.049, 0.49, 4.8, null], "600 K": [0.048, 0.48, 4.7, null], "900 K": [0.047, 0.47, 4.7, null]}, "second": {"300 K": [0.049, 0.49, 4.8, null], "600 K": [0.048, 0.48, 4.7, null], "900 K": [0.047, 0.47, 4.6, null]}, "third": {"300 K": [0.049, 0.49, 4.7, null], "600 K": [0.048, 0.48, 4.7, null], "900 K": [0.047, 0.47, 4.6, null]}}, "fermi_level_above_the_conduction_band_bottom_eV": {"300 K": [-0.06, 0.01, 0.13, null], "600 K": [-0.18, -0.05, 0.12, null], "900 K": [-0.31, -0.13, 0.09, null]}, "conductivity_mass_in_electron_masses": {"300 K": [0.58, 0.58, 0.59, null], "600 K": [0.59, 0.59, 0.6, null], "900 K": [0.6, 0.6, 0.61, null]}, "seebeck_mass_in_electron_masses": {"300 K": [0.57, 0.57, 0.58, null], "600 K": [0.57, 0.58, 0.58, null], "900 K": [0.58, 0.58, 0.58, null]}, "highest_power_factor_over_relaxation_time_1e10_W_per_m_K2_s": {"300 K": 3.2, "600 K": 8.8, "900 K": 16}, "doping_at_that_power_factor_per_cm3": {"300 K": 4e+19, "600 K": 1e+20, "900 K": 2e+20}, "seebeck_coefficient_at_that_power_factor_microvolt_per_K": {"300 K": -131, "600 K": -132, "900 K": -133}, "gap_of_these_bands_eV": 7.15}, "ground_state": {"method": "r²SCAN", "program": "dft", "energy_above_hull_meV_per_atom": 0, "magnetic_order": "none"}, "notes_on_the_results": {"notes": ["The bands have a gap of 7.15 eV, against a gap of 7.16 eV without spin–orbit coupling.", "Within 0.3 eV of their bottom, the conduction bands have minima at Γ (one valley).", "A null Seebeck coefficient at one doping is where the Fermi level would lie over 0.5 eV beyond the gap, which wasn't calculated."]}, "run_times": {"this_property": ["r²SCAN+SOC single point with band energies, 3 runs (20 atoms, 36 k-points): from 20 s (bands at 18 k-points) to 51 s (bands at 82 k-points) on 16 vCPUs (Intel Xeon), summing to 1.7 min.", "BoltzTraP2, band interpolation and Boltzmann transport (20 atoms, 25 bands, 113 irreducible k-points): 6 s on 4 vCPUs (AMD EPYC).", "BoltzTraP2, band interpolation and search for valleys (20 atoms, 25 bands, 113 irreducible k-points): 2 s on 4 vCPUs (AMD EPYC).", "Together these used 28 vCPU-minutes."]}}